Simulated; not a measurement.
{"formula": "InSiTe3", "space_group": "P-31m", "property": "point defect", "of": {"defect": "Te vacancy"}, "method": {"name": "r²SCAN+rVV10 supercell at one k-point, searched from several starting structures in PBEsol, corrected for its size, and set against HSE06's band edges", "program": "VASP 6.6.1, with our DFT code for the band edges and the permittivity, and pydefect 0.10.1 for the correction", "known_error": "Seven anion vacancies' levels were 0.6 eV from measured ones on average; formation energies were 0.5 eV off for Schottky and Frenkel pairs, nearly all in halides, and a like calculation of neutral oxygen vacancies was 0.8 eV off."}, "notes": ["Charges from +2 to −2 were calculated, in a supercell of 50 atoms whose images lie 10.1 Å apart. There, at one mean-value k-point, away from Γ, VASP relaxed 15 defect structures with PBEsol, and then, with r²SCAN+rVV10, the best at each charge that the defect held. A relaxation stops, often at its first step in the second functional, once it is predicted to gain under 4 meV more in the first or 8 meV in the second, and that gain is counted. One that runs out of steps may have up to 50 meV left. The size correction (after Kumagai and Oba) uses a static permittivity of 9 to 21 by axis.", "The remaining notes are on the crystal's structure and ground state.", "Without spin–orbit coupling, a narrow gap in r²SCAN+rVV10 of a compound of Sb, Te, Hg or Tl can be too wide as well as too narrow.", "With spin–orbit coupling a gap in r²SCAN+rVV10 is usually too narrow, so it needn't be nearer the real one than the gap without."], "caution": "Some of these results are doubtful; see the notes after them.", "structure": {"cell": {"a": 7.076, "c": 7.212}, "sites": [["In", "2c", "1/3", "2/3", 0], ["Si", "2e", 0, 0, 0.1602], ["Te", "6k", 0.3389, 0, 0.2627]], "relaxed_in": "r²SCAN+rVV10", "starting_structure": "a calculated one from the Materials Project"}, "values": {"host_band_gap_eV": 0.95, "stable_charges": [2, 1, 0], "transition_levels": [{"charges": "+2/+1", "above_valence_band_eV": 0.24, "below_conduction_band_eV": 0.71}, {"charges": "+1/0", "above_valence_band_eV": 0.27, "below_conduction_band_eV": 0.69}], "formation_energy_with_fermi_level_at_valence_band_top_eV": {"+2": 0.93, "+1": 1.18, "0": 1.45, "-2": 4.08}, "formation_energy_with_fermi_level_in_mid_gap_eV": 1.45, "growth_for_these_energies": {"favours_the_defect": "most", "chemical_potentials_from_elements_at_0_K_eV": {"Te": -0.29}, "in_equilibrium_with": ["elemental Si", "solid In₂Te₃ from our own calculations"]}, "opposite_growth": {"chemical_potentials_from_elements_at_0_K_eV": {"Te": 0.0}, "in_equilibrium_with": ["elemental Te"], "adds_to_formation_energy_eV": 0.29}, "unpaired_electrons": {"+2": 0, "+1": 1, "0": 0}, "capture_of_a_carrier": {"charge_before": 1, "captures": "electron", "zero_phonon_line_eV": 0.69, "relaxation_energy_eV": 0.46, "mean_phonon_energy_meV": 21, "huang_rhys_factor": 22.0, "classical_barrier_to_nonradiative_capture_eV": 0.03, "emission_peak_if_radiative_eV": null, "emission_width_at_300_K_eV": null}}, "ground_state": {"method": "r²SCAN+rVV10", "program": "our DFT code", "energy_above_hull_meV_per_atom": 0, "magnetic_order": "none"}, "notes_on_the_results": {"notes": ["Aligned by the mean electrostatic potential, HSE06's valence-band top lies 0.20 eV below r²SCAN+rVV10's, and its conduction-band bottom 0.11 eV above r²SCAN+rVV10's, whose gap is 0.64 eV with the supercell's settings. These values leave out spin–orbit coupling, which narrows the ground state's gap by 0.10 eV. Unless it is said below, a deep level stays put while those edges move, so its depth changes by that edge's shift.", "No negative state was found to be stable in the gap (though the crossing (0/−2) lies only 0.36 eV inside the conduction band).", "At a charge of 0, its nearest Si (at first 2.51 Å away) moves about 0.5 Å inwards, and its 2 nearest In (at first 3.01 Å away) move about 0.35 Å outwards. At a charge of +1, with one unpaired electron and 42% of the atoms' spin on one Si, its nearest Si (at first 2.51 Å away) moves about 0.05 Å inwards, and its 2 nearest In (at first 3.01 Å away) move about 0.4 Å outwards. At a charge of +2, its nearest Si (at first 2.51 Å away) moves about 0.5 Å outwards, and its 2 nearest In (at first 3.01 Å away) move about 0.4 Å outwards.", "At a charge of −2 it or the atoms near it can rearrange, but the best such structure that was found misses being stable by 0.72 eV where it comes nearest: its nearest Si (at first 2.51 Å away) moves about 0.55 Å inwards, and its 2 nearest In (at first 3.01 Å away) move by up to 0.3 Å outwards and 0.3 Å inwards.", "At a charge of +1 the defect can capture an electron from the conduction-band bottom, which frees 0.69 eV. The atoms then move, by 3.7 amu^½ Å in mass-weighted distance, and give 0.46 eV to phonons, so the emission peaks at 0.22 eV. Of that relaxation, 0.04 eV is the correction for the cell's size, mostly for the ions' polarisation beyond it. The motion and its forces are only those within the cell. By the forces that set off that motion, the phonons' mean energy is 21 meV, and so the Huang–Rhys factor is 22. That makes the band 0.23 eV wide at half its height in the cold, and 0.37 eV at 300 K. The two states' parabolas cross 0.03 eV up, which is the classical barrier to capture without light. Any error in HSE06's gap passes into these energies. Stiff modes rule the phonons' mean energy, so the Huang–Rhys factor is a lower bound. By these energies so much of what the capture frees goes to phonons that it would hardly give light, so its peak and width are only for information. In our tests in GaN, this method's emission peaks were 0.15 to 0.9 eV too low.", "That near the valence-band top, and at so high a charge, (+2/+1) may not lie in the gap at all, given the error of the correction for the cell's size.", "The charge +1 is stable by only 0.01 eV, which is within this method's error, so it may not be stable at all."]}, "run_times": {"this_property": ["Our DFT code, r²SCAN single point, 2 runs (10 atoms): 5 s (4×4×4 k-mesh) and 7 s (150 k-points) on 4 vCPUs (AMD EPYC).", "Our DFT code, r²SCAN single point with band energies (10 atoms, 81 k-points, bands at 66 k-points): 5 s on 16 vCPUs (AMD EPYC).", "Our DFT code, r²SCAN single point with band energies, 4 runs (10 atoms): from 6 s (4×4×4 k-mesh, bands at 4 k-points) to 8 s (81 k-points, bands at 33 k-points) on 4 vCPUs (AMD EPYC), summing to 29 s.", "Our DFT code, HSE06 single point with band energies (10 atoms, 4×4×4 k-mesh, bands at 3 k-points): 86 s on 16 vCPUs (AMD EPYC).", "Our DFT code, r²SCAN DFPT Γ-point phonons, permittivity and Born charges with their ground state (10 atoms, 81 k-points, 192-point k-mesh for the density and further k-points of its own for the field's response): 76 s on 16 vCPUs (AMD EPYC).", "pydefect, finite-size charge corrections, 16 runs: 2 to 3 s each on 4 vCPUs (AMD EPYC), summing to 42 s.", "Its runs, timed or not, include those on the perfect crystal, and any on an element, but not those behind its hull of competing phases."]}}